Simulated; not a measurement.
{"formula": "PdN2Se", "space_group": "Cmcm", "property": "orbital make-up of the electronic states", "method": {"name": "r²SCAN+rVV10, with Löwdin's projections of the states", "program": "our DFT code", "known_error": "In our tests on 61 crystals, our DFT code and VASP agreed within 0.05 eV on a centre and 1 point on a share nine times in ten, but another choice of orbitals often changes a share by 10 to 60% of itself, and typically moves a centre by 0.1 eV, or by 0.3 for an early metal's d and 0.7 for a metal's p."}, "notes": ["Our DFT code projects the states on free atoms' orbitals, made orthogonal by Löwdin's method, and our own script averages over energy, so counts and shares are approximate.", "A shell's centre is the mean energy of the middle 80% of its filled states, over all its element's atoms, and its marks are the means around their 10% and 90% points. Its count includes its share of the bonds, so a formally empty shell has one too.", "What a shell has below the lowest energy that is counted, as in the 2s bands of N, O and F, is left out, so its count can be short.", "Energies are from the Fermi level, and states are counted down to −12 eV. A shell may have gaps between its marks, so its centre is a mean and needn't be a level. Weight in a distant band can pull a mark far out, and the centre too.", "Densities of states are of both spins, and are converged to about 5%, except beside narrow peaks and in dips. Those at the Fermi level are averaged over about 0.1 eV, so beside a steep edge they take in its tail.", "The rest of the states lies in shells that aren't named, such as most elements' outer s, or in no orbital, as between the atoms. Most metals' empty p shells aren't projected on, so their neighbours' counts and shares take in part of that weight.", "These states are calculated without spin–orbit coupling, which would split Se 4p."], "caution": "Some of these results are doubtful; see the notes after them.", "structure": {"cell": {"a": 3.322, "b": 20.325, "c": 5.486}, "sites": [["Pd", "4a", 0, 0, 0], ["N", "8f", 0, 0.3044, 0.1503], ["Se", "4c", 0, 0.5619, 0.25]], "relaxed_in": "r²SCAN+rVV10", "starting_structure": "a calculated one from the Alexandria database"}, "values": {"filled_shells": {"Pd 4d": {"electrons_per_atom": 9.0, "centre_eV": -2.88, "lower_mark_eV": -5.1, "upper_mark_eV": -1.3}, "N 2p": {"electrons_per_atom": 3.0, "centre_eV": -6.67, "lower_mark_eV": -8.5, "upper_mark_eV": -5.4}, "Se 4p": {"electrons_per_atom": 4.3, "centre_eV": -3.38, "lower_mark_eV": -5.7, "upper_mark_eV": -0.8}}, "states_at_the_fermi_level_per_eV_per_atom": 0.16, "mean_states_per_eV_per_atom_in_ranges_from_the_fermi_level": {"−1.5 to 0 eV": 0.4, "−0.3 to 0 eV": 0.14, "0 to 0.3 eV": 0.18, "0 to 1.5 eV": 0.19}, "shares_at_the_fermi_level_percent": {"Pd 4d": 50, "Se 4p": 45, "the rest": 4}, "states_at_the_fermi_level_per_eV_per_atom_of_its_element": {"Pd 4d": 0.31, "N 2p": 0.002, "Se 4p": 0.28}}, "ground_state": {"method": "r²SCAN+rVV10", "program": "our DFT code", "energy_above_hull_meV_per_atom": 118, "magnetic_order": "none"}, "notes_on_the_results": {"notes": ["Averaged over about 0.1 eV, the curve that gives the ranges' means has 0.077 at its own Fermi level, so the figures at the Fermi level depend much on how the states are smeared and sampled.", "Within 1.5 eV of the Fermi level the density of states, per eV and atom and averaged over about 0.1 eV, is highest (0.83) at −1.45 eV. Within 1.5 eV of the Fermi level it is lowest (0.062) at −0.05 eV.", "The remaining notes are on the crystal's structure and ground state.", "The crystal's relaxation began in space group C2/m with 8 atoms in the primitive cell, and ended within 0.03 Å of the higher symmetry of space group Cmcm.", "The ground state's bands, in r²SCAN+rVV10, touch or overlap only slightly, and that functional can close a real gap."]}, "run_times": {"this_property": ["Our DFT code, r²SCAN+rVV10 single point with density of states (8 atoms, 847 k-points, 4,800-point k-mesh for the density of states): 60 s on 16 vCPUs (AMD EPYC)."]}}